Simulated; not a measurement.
{"formula": "FeCo4Pt", "space_group": "P6/mmm", "property": "relaxed structure and formation energy", "method": {"name": "r²SCAN", "program": "dft", "known_error": "On magnetic metals in our tests, it missed measured formation enthalpies by 0.08 eV per atom and volumes by 2% on average. Its competing phases and elements may have used any of our builds. Put on one zero, their energies agreed within 0.13 meV per atom in nine of ten, but about one magnetic run in fifty ended in another state."}, "notes": ["A learned potential took the relaxation's first steps, and DFT finished it. No distortion of lower symmetry was looked for, except any that an order of spins or orbitals brings, so the crystal may be unstable against one.", "The values with spin–orbit coupling rest on a further run, with no atom moved and the spins started along c. All the others leave it out.", "The hull is built from a list of measured and predicted phases of these elements, in the same method. Most of those were relaxed by a learned potential and then loosely by DFT, which in a few left the potential's cell as it was.", "In our tests the cohesive energies of 22 transition metals missed by 0.4 eV per atom on average, and a compound carries its elements' errors in proportion.", "The states at the Fermi level are averaged over about 0.1 eV.", "The formation energy is relative to ferromagnetic bcc Fe, ferromagnetic fcc Co (lower in r²SCAN than its usual form) and fcc Pt.", "Our list of phases has no other structure of this formula, so none was compared.", "r²SCAN puts the magnetic metals Cr, Fe and Co too low in energy beside many of their compounds, so one that has been made can seem unstable, most of all where that element is among its competing phases. In our tests, the formation energies of CoSb, Co₂P, Zr₂Co, HfCo₂, FeGe, FeSi and Cr₃Si lay about 0.1 to 0.2 eV per atom above measured ones, but those of Pt's alloys with Cr or Fe (CrPt₃, FePt, FePt₃ and Fe₃Pt) lay about as far below.", "r²SCAN can give a metal moments that are too large, or that the real one lacks, and can choose the wrong order."], "structure": {"cell": {"a": 4.051, "c": 5.04}, "sites": [["Fe", "1a", 0, 0, 0], ["Co", "4h", "1/3", "2/3", 0.2328], ["Pt", "1b", 0, 0, 0.5]], "relaxed_in": "r²SCAN", "before_relaxation": {"source": "a calculated one from the Alexandria database", "space_group": "P6/mmm", "cell": {"a": 4.046, "c": 5.109}, "sites": [["Fe", "1a", 0, 0, 0], ["Co", "4h", "1/3", "2/3", 0.2355], ["Pt", "1b", 0, 0, 0.5]]}}, "values": {"formation_energy_eV_per_atom": -0.057, "energy_above_hull_meV_per_atom": 94, "cohesive_energy_eV_per_atom": 4.93, "band_gap_eV": 0.0, "states_at_fermi_level_per_eV_per_atom": 0.63, "unenhanced_sommerfeld_coefficient_mJ_per_K2_per_mol_of_atoms": 1.48, "density_g_per_cm3": 11.28, "volume_Å3_per_atom": 11.94, "magnetic_order": "ferromagnetic", "kind_of_order_is_decided_in_this_method": true, "net_moment_μB_per_formula_unit": 10.78, "formation_energy_with_spin_orbit_eV_per_atom": -0.053, "band_gap_with_spin_orbit_eV": 0.0, "states_at_fermi_level_with_spin_orbit_per_eV_per_atom": 0.63, "dimensions_of_bonding": 3, "is_polar": false, "nearest_neighbours_Å": {"Co–Co": 2.34, "Fe–Pt": 2.52}, "neighbours": {"Fe": "2 Pt at 2.52 Å and 12 Co at 2.62 Å", "Co": "5 Co (3 at 2.34, 1 at 2.35 and 1 at 2.69 Å), 3 Fe at 2.62 Å and 3 Pt at 2.70 Å", "Pt": "2 Fe at 2.52 Å and 12 Co at 2.70 Å"}, "lowest_mixture_of_other_formulas": [{"formula": "Co3Pt", "space_group": "P6_3/mmc", "share_of_atoms": 0.667, "formation_energy_eV_per_atom": -0.117, "structure_is_from": "the Materials Project"}, {"formula": "FeCo", "space_group": "Pm-3m", "share_of_atoms": 0.333, "formation_energy_eV_per_atom": -0.219, "structure_is_from": "the Materials Project"}], "energy_above_that_mixture_meV_per_atom": 94}, "run_times": {"relaxation_and_ground_state": ["The learned potential PET-OMat, first guess at the structure, which DFT may not use (6 atoms): 11 s on 4 vCPUs (AMD EPYC).", "r²SCAN single point, 14 runs: from 6 s (6 atoms, 567 k-points, spin-polarised, light settings) to 37 s (12 atoms, 324 k-points, spin-polarised, light settings) on 4 vCPUs, summing to 3.6 min.", "r²SCAN single point, 6 runs (spin-polarised): from 8 s (12 atoms, 432 k-points, light settings) to 30 s (24 atoms, 252 k-points, light settings) on 16 vCPUs, summing to 1.8 min.", "r²SCAN relaxation (6 atoms, 648 k-points, spin-polarised, 6 steps): 14 s on 4 vCPUs (AMD EPYC).", "r²SCAN relaxation, 4 runs (spin-polarised): from 7 s (12 atoms, 324 k-points, 6 steps) to 39 s (24 atoms, 144 k-points, 7 steps) on 16 vCPUs, summing to 71 s.", "r²SCAN single point, 2 runs (spin-polarised, light settings): 18 s (12 atoms, 324 k-points) and 26 s (6 atoms, 567 k-points) on 4 vCPUs.", "r²SCAN single point with band energies (6 atoms, 1,440 k-points, bands at 228 k-points, spin-polarised): 26 s on 16 vCPUs (Intel Xeon).", "r²SCAN single point with density of states (6 atoms, 294 k-points, 2,352-point k-mesh for the density of states, spin-polarised): 28 s on 4 vCPUs (Intel Xeon).", "r²SCAN+SOC single point with density of states (6 atoms, 294 k-points, 2,352-point k-mesh for the density of states): 10 s on 16 vCPUs (AMD EPYC).", "Together these used 79 vCPU-minutes."]}}